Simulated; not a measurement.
{"reaction": "[In(H₂O)₆]³⁺ + C₂H₆O₂ ⇌ [In(C₂H₆O₂)(H₂O)₅]³⁺ + H₂O", "what": "Binding of C₂H₆O₂, to give In(III) with 1 × ethylene glycol, at a net charge of +3", "ligand": {"name": "ethylene glycol", "as_a_neutral_molecule": "C₂H₆O₂", "SMILES_without_its_movable_protons,_and_with_its_donors_numbered": "[O-:1]CC[O-:2]"}, "about": "An equilibrium in water at 25 °C and infinite dilution, of the sort that decides what wet etches, cleans and polishes dissolve and keep in solution. A complex here has one central atom, and is given in its lowest form found, with whatever number of bound waters that has. Ions and ligands are crossed to fill series, so many of these species would really precipitate, polymerise or react further, or form too slowly to be seen, and none of that is considered.", "series": ["Binding of C₂H₆O₂, to give M(III) with 1 × ethylene glycol, at a net charge of +3", "Binding of L, with a charge of 0, to give In(III) with 1 × L, at a net charge of +3", "Binding of C₂H₆O₂, to give In(III) with n × ethylene glycol, at a net charge of +3"], "method": {"solvent": "There are two models of the water, both inside a continuum. The fuller one gives each solute 12 explicit outer waters, beyond any that are bound to its centre. The other has no outer waters. The continuum has no hydrogen bonds, and hydrates small or highly charged ions too weakly, so without outer waters a reaction that neutralises charge is often too favourable by many powers of ten.", "structures": "The learned potential OrbMol-v2, with a cheap continuum and corrections from DFT, searched the number of bound waters, the donors, the protons' places, the shape and the conformation. The lowest forms were then relaxed in B3LYP-D4 by PySCF, in C-PCM water with SMD's radii, with def2-SVP on H to F, def2-TZVP on heavier atoms (less the main groups' f functions), and diffuse functions on N, chalcogens and halogens. They were ranked by their free energy in ωB97M-V, the main method, less 8 kJ/mol for each bound water, which is our estimate of its gain from outer waters. The lowest was given outer waters, as were any close second and any likely form with one or two more bound waters, which may last only among outer ones. The lowest of those was then taken, by that method and the potential's vibrations, or by DFT's own where those were in doubt. It's used in every method. The model with no outer waters uses the form from which that cluster was begun, which needn't be its own lowest. Except under its clusters, a species is described below as it is with no outer waters.", "outer_waters": "The learned potential searched about 250 arrangements of the outer waters on that form, and B3LYP-D4 relaxed the whole of the likeliest cluster in which the solute keeps its protons and ligands. Its vibrations are from one-sided differences of DFT's forces, less the potential's estimate of their anharmonic error. A solute X has the chemical potential of X(H₂O)₁₂, less that of (H₂O)₁₂ at a twelfth of the liquid's concentration. One minimum so stands for the liquid's many arrangements. Bound waters may come off as it relaxes, which leaves more than 12 outer ones, and those further ones are subtracted at water's own chemical potential. The solute's conformation isn't searched again among the waters, so it may keep an inner hydrogen bond that they would really open. A free ligand, or an ion with only water's ligands, usually has the mean of two or three independent searches. Any CCSD(T) value with outer waters is ωB97M-V's, plus what CCSD(T) changes in the reaction without them, in which each proton is for this counted as H₃O⁺ less H₂O. There is none if a species has another form among the waters.", "free_energies": "All methods share the terms for nuclear motion: a rigid rotor with B3LYP-D4's unscaled harmonic vibrations, from differences of its forces, with Grimme's free-rotor entropy for modes under about 100 cm⁻¹. Small imaginary wavenumbers, which waters' nearly free turns often give, count as real. The terms include the spin's multiplicity and the symmetry number, which for a complex and its clusters is that of its donors on the nearest ideal polyhedron, halved if it's chiral and its ligand isn't. A linear complex has the whole molecule's, if that is larger. Other forms, conformers and orbital degeneracy aren't counted. Solutes are at 1 mol/L, and water is the pure liquid.", "energies": "Final energies are single points by PySCF, in the def2-TZVPD basis with density fitting, in SMD's continuum of water at 25 °C, with SMD18's radii for Br and I and at least 2 Å for each metal. Elements past Kr have def2's scalar-relativistic core potentials, and there is no other relativity, no spin–orbit coupling and no counterpoise correction. The second continuum is C-PCM, with 1.2 times the van der Waals radii (1.32 Å for H, and at least 2.4 Å for metals) and no surface tensions. The values in a vacuum are on the same structures. There most ions with two or more negative charges don't bind their last electrons, which only the basis holds in. CCSD(T) is a composite estimate of its basis limit in a vacuum, with ωB97M-V's solvation energy added: Hartree–Fock in quadruple zeta, MP2's correlation extrapolated from triple and quadruple zeta (both by PySCF), and Psi4's DLPNO-CCSD(T) less its local MP2 in triple zeta, with its normal cut-offs, but for a tight one on pairs and looser ones on triples. The bases are jun-cc-pV(n+d)Z for H, B to F and Al to Cl, cc-pwCVnZ for the d block, and aug-cc-pwCVnZ less its highest diffuse shell for the heavier p block, with core potentials from Cu on. The d block's outer cores and the heavier p block's d shells are correlated, and other cores are frozen. On 14 small reactions of ours, the local approximation was 0.014 eV (0.6% of their mean size) from canonical CCSD(T) on average, and at most 0.04 eV (3%), and bound every complex a little too weakly.", "water": "With outer waters, a water molecule's chemical potential is the step from (H₂O)₁₂ to (H₂O)₁₃, by the means of about 16 searches of each. Without them, it's that of one molecule in the continuum, at 55.34 mol/L.", "properties": "Charges, spins and Wiberg's bond orders are of ωB97M-V's orbitals in SMD, in intrinsic atomic orbitals that are built on the free atoms' Hartree–Fock orbitals. The frontier levels are that calculation's too, where the lowest empty one is often a diffuse state, and the dipole is about the centre of mass.", "tests": "Of 464 species that were searched again with twice the starts, 13 came out over 14 kJ/mol lower with outer waters, which is 2.5 powers of ten in a constant, and 13 as much higher. The largest fall was 25 kJ/mol. Of 925 searches of outer waters on ions that had several, 1 ended over 25 kJ/mol above their middle one, or the lower of two. Such a stray is left out, but wouldn't be noticed in a complex with a ligand, which nearly always has only one. In 189 reactions with no outer waters, ωB97M-V/def2-QZVPPD was 2.9 kJ/mol from the main method on average (4.2% of their free energies' mean size). In 189 reactions with no outer waters, ωB97M-V by Psi4 was 0.9 kJ/mol from the main method on average (1.3% of their free energies' mean size).", "runs": "The runs below include those on rival forms, whose warnings needn't apply to the forms that are used."}, "results": [{"model": "with 12 outer waters", "equation": "[In(H₂O)₆]³⁺ + C₂H₆O₂ ⇌ [In(C₂H₆O₂)(H₂O)₅]³⁺ + H₂O", "known_error": "Against 553 binding constants that were measured, or follow from measured constants, ωB97M-V's values with 12 outer waters were 2.5 powers of ten off on average (50% of their mean size), with a mean error of +1.8. The other methods' average misses were: PBE0-D3(BJ) 3.3, r²SCAN-D4 2.9, CCSD(T) 2.5 (on 131). Between like-charged cases that differ only in the ion or the ligand, the 2741 changes were off by 67% of their measured mean size, and 92% of the 1754 of a power of ten or more had the right sign. Within one oxidation state, the 2708 changes were off by 67% of their measured mean size, and 92% of the 1736 of a power of ten or more had the right sign. The check of ωB97M-V, whose marks were 2 powers of ten, 50% and 85%, was missed. For the 172 with a ligand that we class, like this one, as binding by two donors, the mean error was +2.3, with a standard deviation of 1.8. For the 17 with this ion, the mean error was +0.4, with a standard deviation of 2.4. Too few have this case's charges or this ligand to give an error for those.", "scatter": "Independent searches of one solute's outer waters scatter by about 6 kJ/mol, which here is a standard deviation of about 1.4 in the value.", "log₁₀ K of binding": {"ωB97M-V": -0.8, "PBE0-D3(BJ)": -0.9, "r²SCAN-D4": -1.1, "CCSD(T)": -0.9}, "agreement": "The 4 methods agree in sign, and span 0.3. They share the structures and the model of the water, whose errors aren't in that spread."}, {"model": "with no outer waters", "equation": "[In(H₂O)₆]³⁺ + C₂H₆O₂ ⇌ [In(C₂H₆O₂)(H₂O)₅]³⁺ + H₂O", "known_error": "Against 553 binding constants that were measured, or follow from measured constants, ωB97M-V's values with no outer waters were 9.3 powers of ten off on average (185% of their mean size), with a mean error of +9.3. The other methods' average misses were: PBE0-D3(BJ) 10.0, r²SCAN-D4 10.1, LC-ωPBE-D3(BJ) 10.4, CCSD(T) 9.1 (on 188). Between like-charged cases that differ only in the ion or the ligand, the 2741 changes were off by 121% of their measured mean size, and 93% of the 1754 of a power of ten or more had the right sign. Within one oxidation state, the 2708 changes were off by 120% of their measured mean size, and 93% of the 1736 of a power of ten or more had the right sign. The check of ωB97M-V, whose marks were 2 powers of ten, 50% and 85%, was missed. For the 172 with a ligand that we class, like this one, as binding by two donors, the mean error was +9.8, with a standard deviation of 4.6. For the 17 with this ion, the mean error was +11.2, with a standard deviation of 5.1. Too few have this case's charges or this ligand to give an error for those.", "log₁₀ K of binding": {"ωB97M-V": -0.5, "PBE0-D3(BJ)": -0.3, "r²SCAN-D4": -0.3, "LC-ωPBE-D3(BJ)": -0.6, "CCSD(T)": -0.6}, "agreement": "The 5 methods agree in sign, and span 0.3. They share the structures and the model of the water, whose errors aren't in that spread.", "in_another_continuum": {"ωB97M-V in C-PCM": -0.3}}], "free_energy's_parts_kJ_per_mol": {"ωB97M-V energy in a vacuum": -186.0, "ωB97M-V SMD solvation": 154.3, "B3LYP-D4 nuclear motion, with spin and symmetry": 34.4, "total with no outer waters": 2.7, "ωB97M-V change to the model with outer waters": 1.8, "total with 12 outer waters": 4.5}, "species": [{"species": "[In(H₂O)₆]³⁺", "spin": "singlet", "coordination_number": 6, "shape": "octahedral", "bonds_to_the_centre": [{"donor": "H₂O", "B3LYP-D4_lengths_Å": [2.191, 2.192, 2.193, 2.193, 2.197, 2.199], "ωB97M-V_bond_orders": [0.33, 0.33, 0.33, 0.33, 0.33, 0.33]}], "ωB97M-V_charges_e": {"In": 1.79, "H₂O, on average": 0.2}, "most_positive_proton": {"on": "O", "ωB97M-V_charge_e": 0.451, "B3LYP-D4_bond_length_Å": 0.974}, "ωB97M-V_levels_eV": {"highest filled": -13.05, "lowest empty": -0.287}, "ωB97M-V_dipole_D": 6.04, "ωB97M-V_SMD_solvation_energy_kJ_per_mol": -1974.4, "CCSD_T1_diagnostic": 0.0109, "B3LYP-D4_zero_point_energy_kJ_per_mol": 389.9, "symmetry_number": 24, "searched": {"relaxations by the learned potential": 264, "constitutions ranked by DFT": 9, "forms that DFT began to relax": 6}, "other_forms": [{"form": "[In(H₂O)₇]³⁺", "spin": "singlet", "shape": "capped trigonal prismatic", "donors": {"H₂O": 7}, "free_energy_above_it_with_no_outer_waters_kJ_per_mol": {"ωB97M-V": 15.3, "PBE0-D3(BJ)": 21.7, "r²SCAN-D4": 11.4, "LC-ωPBE-D3(BJ)": 23.9}}, {"form": "[In(H₂O)₈]³⁺", "spin": "singlet", "shape": "square antiprismatic", "donors": {"H₂O": 8}, "free_energy_above_it_with_no_outer_waters_kJ_per_mol": {"ωB97M-V": 23.5, "PBE0-D3(BJ)": 35.5, "r²SCAN-D4": 18.6, "LC-ωPBE-D3(BJ)": 40.1}}], "forms_compared_with_outer_waters": {"about": "Each is from its own search, and as DFT left it. Their free energies are by ωB97M-V and the learned potential's vibrations, and are unsure by about 10 kJ/mol. ", "forms": [{"form": "[In(H₂O)₆]³⁺", "spin": "singlet", "shape": "octahedral", "donors": {"H₂O": 6}, "free_energy_kJ_per_mol": 0}, {"form": "[In(H₂O)₈]³⁺", "spin": "singlet", "shape": "dodecahedral", "donors": {"H₂O": 8}}]}, "its_clusters_with_outer_waters": [{"hydrogen_bonds_given_to_the_outer_waters": 12, "hydrogen_bonds_taken_from_them": 3, "ωB97M-V_charge_on_them_e": 0.91, "B3LYP-D4_bonds_to_the_centre_Å": {"H₂O": [2.196, 2.199, 2.2, 2.203, 2.204, 2.215]}, "ωB97M-V_chemical_potential_less_that_with_no_outer_waters_kJ_per_mol": -68.6}, {"hydrogen_bonds_given_to_the_outer_waters": 12, "hydrogen_bonds_taken_from_them": 2, "ωB97M-V_charge_on_them_e": 0.98, "B3LYP-D4_bonds_to_the_centre_Å": {"H₂O": [2.168, 2.185, 2.198, 2.198, 2.219, 2.233]}, "ωB97M-V_chemical_potential_less_that_with_no_outer_waters_kJ_per_mol": -74.7}]}, {"species": "C₂H₆O₂", "spin": "singlet", "the_ligands'_movable_protons_are_on": {"alcohol O": 2}, "most_positive_proton": {"on": "O", "ωB97M-V_charge_e": 0.4, "B3LYP-D4_bond_length_Å": 0.97}, "ωB97M-V_most_negative_donor's_charge_e": -0.66, "ωB97M-V_levels_eV": {"highest filled": -10.149, "lowest empty": 1.141}, "ωB97M-V_dipole_D": 3.26, "ωB97M-V_SMD_solvation_energy_kJ_per_mol": -40.4, "CCSD_T1_diagnostic": 0.0103, "B3LYP-D4_zero_point_energy_kJ_per_mol": 222.2, "symmetry_number": 1, "searched": {"relaxations by the learned potential": 132, "constitutions ranked by DFT": 1, "forms that DFT began to relax": 4}, "its_clusters_with_outer_waters": [{"hydrogen_bonds_given_to_the_outer_waters": 2, "hydrogen_bonds_taken_from_them": 3, "ωB97M-V_charge_on_them_e": -0.06, "ωB97M-V_chemical_potential_less_that_with_no_outer_waters_kJ_per_mol": 10.6}, {"hydrogen_bonds_given_to_the_outer_waters": 2, "hydrogen_bonds_taken_from_them": 3, "ωB97M-V_charge_on_them_e": -0.03, "ωB97M-V_chemical_potential_less_that_with_no_outer_waters_kJ_per_mol": 19.2}, {"hydrogen_bonds_given_to_the_outer_waters": 2, "hydrogen_bonds_taken_from_them": 3, "ωB97M-V_charge_on_them_e": -0.04, "ωB97M-V_chemical_potential_less_that_with_no_outer_waters_kJ_per_mol": 11.1}]}, {"species": "[In(C₂H₆O₂)(H₂O)₅]³⁺", "spin": "singlet", "coordination_number": 6, "shape": "octahedral", "opposite_each_other": ["H₂O and H₂O", "H₂O and H₂O", "H₂O and alcohol OH of C₂H₆O₂"], "bonds_to_the_centre": [{"donor": "alcohol OH of C₂H₆O₂", "B3LYP-D4_lengths_Å": [2.223], "ωB97M-V_bond_orders": [0.31]}, {"donor": "H₂O", "B3LYP-D4_lengths_Å": [2.188, 2.189, 2.19, 2.193, 2.203], "ωB97M-V_bond_orders": [0.33, 0.33, 0.33, 0.34, 0.33]}], "ωB97M-V_charges_e": {"In": 1.74, "C₂H₆O₂": 0.35, "H₂O, on average": 0.18}, "the_ligands'_movable_protons_are_on": {"alcohol O": 1, "alcohol O, bound to the centre": 1}, "most_positive_proton": {"on": "O", "ωB97M-V_charge_e": 0.451, "B3LYP-D4_bond_length_Å": 0.974}, "ωB97M-V_levels_eV": {"highest filled": -11.266, "lowest empty": -0.164}, "ωB97M-V_dipole_D": 0.76, "ωB97M-V_SMD_solvation_energy_kJ_per_mol": -1829.7, "CCSD_T1_diagnostic": 0.011, "B3LYP-D4_zero_point_energy_kJ_per_mol": 562.7, "symmetry_number": 4, "searched": {"relaxations by the learned potential": 176, "constitutions ranked by DFT": 9, "forms that DFT began to relax": 9}, "other_forms": [{"form": "[In(C₂H₆O₂)(H₂O)₆]³⁺", "spin": "singlet", "shape": "capped trigonal prismatic", "donors": {"alcohol OH of C₂H₆O₂": 1, "H₂O": 6}, "the_ligands'_movable_protons_are_on": {"alcohol O": 1, "alcohol O, bound to the centre": 1}, "free_energy_above_it_with_no_outer_waters_kJ_per_mol": {"ωB97M-V": 10.8, "PBE0-D3(BJ)": 17.0, "r²SCAN-D4": 7.4, "LC-ωPBE-D3(BJ)": 19.0}}, {"form": "[In(C₂H₆O₂)(H₂O)₇]³⁺", "spin": "singlet", "shape": "square antiprismatic", "donors": {"alcohol OH of C₂H₆O₂": 1, "H₂O": 7}, "the_ligands'_movable_protons_are_on": {"alcohol O": 1, "alcohol O, bound to the centre": 1}, "free_energy_above_it_with_no_outer_waters_kJ_per_mol": {"ωB97M-V": 24.8, "PBE0-D3(BJ)": 36.1, "r²SCAN-D4": 19.6, "LC-ωPBE-D3(BJ)": 40.8}}], "B3LYP-D4_harmonic_wavenumbers_cm⁻¹": "52 68 75 78 100 114 116 121 127 136 144 156 162 184 215 258 312 322 345 354 363 380 384 394 418 420 442 480 490 503 538 646 674 691 699 700 854 876 957 1011 1071 1079 1092 1206 1224 1305 1376 1396 1438 1441 1457 1572 1579 1585 1600 1638 3047 3094 3113 3166 3313 3392 3712 3714 3717 3730 3758 3761 3784 3786 3787 3788", "B3LYP-D4_atoms_Å": "In 0.000 0.000 0.000; O 0.053 1.299 -3.243; C 1.384 0.852 -3.563; C 1.716 -0.413 -2.804; O 1.741 -0.226 -1.365; H 1.455 0.629 -4.639; H 2.107 1.649 -3.319; H 2.707 -0.774 -3.114; H 0.971 -1.197 -2.988; O 1.348 0.478 1.658; O -0.007 2.097 -0.642; O -1.674 0.125 1.403; O -1.412 -0.364 -1.651; O 0.201 -2.131 0.461; H -0.265 1.899 -3.936; H 2.499 0.326 -1.104; H 1.970 -0.231 1.905; H 1.885 1.281 1.533; H -0.020 2.077 -1.637; H -0.784 2.610 -0.359; H -2.522 0.413 1.019; H -1.525 0.682 2.189; H -1.485 -1.294 -1.926; H -1.093 0.144 -2.441; H 0.560 -2.671 -0.266; H -0.614 -2.576 0.756", "forms_compared_with_outer_waters": {"about": "Each is from its own search, and as DFT left it. Their free energies are by ωB97M-V and the learned potential's vibrations, and are unsure by about 10 kJ/mol. ", "forms": [{"form": "[In(C₂H₆O₂)(H₂O)₅]³⁺", "spin": "singlet", "shape": "octahedral", "donors": {"alcohol OH of C₂H₆O₂": 1, "H₂O": 5}, "the_ligands'_movable_protons_are_on": {"alcohol O": 1, "alcohol O, bound to the centre": 1}, "free_energy_kJ_per_mol": 0}, {"form": "[In(C₂H₆O₂)(H₂O)₆]³⁺", "spin": "singlet", "shape": "capped octahedral", "donors": {"alcohol OH of C₂H₆O₂": 1, "H₂O": 6}, "the_ligands'_movable_protons_are_on": {"alcohol O": 1, "alcohol O, bound to the centre": 1}, "free_energy_kJ_per_mol": 17}]}, "its_clusters_with_outer_waters": [{"hydrogen_bonds_given_to_the_outer_waters": 10, "hydrogen_bonds_taken_from_them": 2, "ωB97M-V_charge_on_them_e": 0.86, "B3LYP-D4_bonds_to_the_centre_Å": {"alcohol OH of C₂H₆O₂": [2.22], "H₂O": [2.171, 2.172, 2.183, 2.225, 2.234]}, "ωB97M-V_chemical_potential_less_that_with_no_outer_waters_kJ_per_mol": -65.3}], "the_first_cluster's_B3LYP-D4_atoms_Å": "In 0.000 0.000 0.000; O -0.204 0.703 -3.446; C 1.056 0.114 -3.792; C 1.414 -0.990 -2.819; O 1.580 -0.520 -1.470; H 1.003 -0.323 -4.802; H 1.841 0.890 -3.789; H 2.355 -1.462 -3.139; H 0.628 -1.758 -2.791; O 1.559 0.572 1.399; O 0.003 1.958 -1.057; O -1.452 0.598 1.500; O -1.601 -0.489 -1.480; O -0.056 -2.072 0.683; H -0.566 1.199 -4.225; H 2.423 0.012 -1.372; H 2.346 -0.057 1.367; H 1.917 1.460 1.106; H -0.072 1.723 -2.020; H -0.740 2.590 -0.837; H -2.366 0.623 1.093; H -1.240 1.527 1.817; H -1.825 -1.456 -1.467; H -1.285 -0.218 -2.379; H 0.789 -2.565 0.490; H -0.796 -2.561 0.232; O -3.708 0.483 0.094; H -3.157 0.284 -0.690; H -4.093 1.376 -0.062; O -1.138 2.016 -5.604; H -1.194 2.978 -5.488; H -2.033 1.748 -5.869; O -0.798 3.093 2.140; H 0.170 3.127 2.074; H -1.123 3.480 1.293; O 2.198 5.107 1.733; H 1.288 5.244 2.042; H 2.429 5.933 1.280; O 3.664 -0.999 1.122; H 3.280 -1.831 0.766; H 3.969 -0.501 0.336; O -2.186 -2.970 -0.697; H -2.295 -3.822 -1.145; H -3.032 -2.787 -0.205; O -4.500 3.099 -0.325; H -5.009 3.518 0.388; H -4.997 3.292 -1.136; O -4.345 -2.144 0.707; H -5.219 -2.417 0.389; H -4.291 -1.178 0.522; O 2.350 2.825 0.233; H 1.554 2.799 -0.337; H 2.314 3.677 0.734; O 2.298 -3.265 0.186; H 2.470 -4.108 0.635; H 2.430 -3.448 -0.759; O 3.803 0.849 -1.026; H 4.374 1.104 -1.766; H 3.479 1.686 -0.621; O -1.824 3.751 -0.336; H -2.793 3.559 -0.364; H -1.710 4.624 -0.741"}], "run_times": ["a search by a learned potential (OrbMol-v2, with a cheap continuum), with single points by B3LYP-D4 in C-PCM water in PySCF, 3 runs (3 to 25 atoms): 18 to 179 s each on 8 vCPUs (AMD EPYC).", "relaxation of the likeliest forms by B3LYP-D4 in C-PCM water, in PySCF, 3 runs (19 to 26 atoms): 99 to 591 s each on 8 vCPUs (AMD EPYC, Intel Xeon).", "a search by a learned potential (OrbMol-v2, with a cheap continuum), with single points and forces by B3LYP-D4 in C-PCM water in PySCF, 2 runs (25 to 32 atoms): 411 to 579 s each on 8 vCPUs (AMD EPYC).", "relaxation of the likeliest forms by B3LYP-D4 in C-PCM water, in PySCF, 2 runs (3 to 10 atoms): 17 to 72 s each on 4 vCPUs (AMD EPYC).", "vibrations by B3LYP-D4 in C-PCM water, in PySCF, 2 runs (3 to 10 atoms): 5 to 59 s each on 4 vCPUs (AMD EPYC).", "def2-TZVPD single points in PySCF, in four functionals in SMD water, and in ωB97M-V also in C-PCM and a vacuum, 12 runs (3 to 29 atoms): 11 to 1,209 s each on 4 vCPUs (AMD EPYC, Intel Xeon).", "vibrations by B3LYP-D4 in C-PCM water, in PySCF, 8 runs (19 to 32 atoms): 238 to 1,766 s each on 16 vCPUs (AMD EPYC, Intel Xeon).", "a search of outer waters by a learned potential (OrbMol-v2, with a cheap continuum), 10 runs (46 to 68 atoms): 451 to 1,519 s each on 32 vCPUs (AMD EPYC, Intel Xeon).", "relaxation with outer waters by B3LYP-D4 in C-PCM water, in PySCF, 8 runs (46 to 62 atoms): 384 to 1,928 s each on 16 vCPUs (AMD EPYC, Intel Xeon).", "def2-TZVPD single points in PySCF, in three functionals in SMD water, 5 runs (46 to 55 atoms): 429 to 1,727 s each on 16 vCPUs (AMD EPYC, Intel Xeon).", "def2-TZVPD single points in PySCF, in three functionals in SMD water, 4 runs (61 to 65 atoms): 846 to 1,000 s each on 32 vCPUs (AMD EPYC, Intel Xeon).", "vibrations with outer waters by B3LYP-D4 in C-PCM water, in PySCF, 10 runs (46 to 62 atoms): 1,143 to 2,564 s each on 32 vCPUs (AMD EPYC, Intel Xeon).", "relaxation of the likeliest forms by B3LYP-D4 in C-PCM water, in PySCF, 2 runs (32 atoms): 253 to 945 s each on 16 vCPUs (AMD EPYC).", "def2-TZVPD single points in PySCF, in four functionals in SMD water, and in ωB97M-V also in C-PCM and a vacuum, 2 runs (32 atoms): 641 to 915 s each on 8 vCPUs (Intel Xeon).", "relaxation with outer waters by B3LYP-D4 in C-PCM water, in PySCF, 2 runs (65 to 68 atoms): 725 to 1,042 s each on 32 vCPUs (AMD EPYC)."]}